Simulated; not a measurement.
{"formula": "TaIr2Zn", "space_group": "Pmmm", "property": "plasma frequency and Fermi velocity", "method": {"name": "r²SCAN", "program": "The DFT code and BoltzTraP2 26.3.1", "known_error": "In our tests on 28 metals, its plasma frequencies missed the measured ones by 13% in the median and were mostly too high, most of all in the magnets Fe and FeSn, at 1.7 and 2.6 times the measured."}, "notes": ["BoltzTraP2 interpolated the bands from 539 irreducible k-points. The sums over the Fermi surface are at 300 K, without spin–orbit coupling. The plasma frequency is Drude's, unscreened. All electrons are taken to have one mean free path λ, which isn't calculated. Correlations that make electrons heavier are left out."], "caution": "The crystal's structure or ground state is in some doubt; see the notes after the results.", "values": {"plasma_frequency_eV": 6.0, "rms_fermi_velocity_1e5_m_per_s": 7.07, "resistivity_times_mean_free_path_1e-16_ohm_m2": 10.2, "lowest_plasma_frequency_eV": 3.08, "highest_plasma_frequency_eV": 7.2, "resistivity_times_mean_free_path_along_best_axis_1e-16_ohm_m2": 6.5, "resistivity_times_mean_free_path_along_worst_axis_1e-16_ohm_m2": 38.9}, "structure": {"cell": {"a": 2.911, "b": 3.531, "c": 5.771}, "sites": [["Ta", "1a", 0, 0, 0], ["Ir", "2t", 0.5, 0.5, 0.2573], ["Zn", "1c", 0, 0, 0.5]], "relaxed_in": "r²SCAN", "starting_structure": "a calculated one from the Alexandria database"}, "ground_state": {"method": "r²SCAN", "program": "dft", "energy_above_hull_meV_per_atom": 59, "magnetic_order": "none"}, "notes_on_the_results": {"notes": ["The plasma frequency is 7.20 eV along a, 6.84 along b and 3.08 along c, with a root mean square of 6.00. On their own k-mesh, these sums have 0.41 states per eV and atom at the Fermi level.", "The resistivity times λ is 6.50 × 10⁻¹⁶ Ω m² along a, 8.66 along b and 38.9 along c, with a harmonic mean of 10.2.", "The remaining notes are on the crystal's structure and ground state.", "The crystal lies 59 meV per atom above another structure of this formula, one from Alexandria in space group I4/mmm."]}, "run_times": {"this_property": ["r²SCAN single point with band energies, 3 runs (4 atoms, 720 k-points): from 21 s (bands at 210 k-points) to 27 s (bands at 539 k-points) on 4 vCPUs (Intel Xeon), summing to 72 s.", "BoltzTraP2, band interpolation and Boltzmann transport, 2 runs (4 atoms, 5 bands): 10 s (210 irreducible k-points) and 11 s (539 irreducible k-points) on 4 vCPUs (AMD EPYC).", "Together these used 6.2 vCPU-minutes."]}}